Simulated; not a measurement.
{"property": "capture of carriers at a defect's level", "host": "α-Al₂O₃", "formula": "Al2O3", "space_group": "R-3c", "defect": "Hf on a site of Al next to an interstitial O", "symbol": "Hf_Al–O_i", "level": "(0/-1)", "series": ["Capture at the levels of Hf_Al–O_i in α-Al₂O₃", "Capture at the (0/-1) level of Hf_Al in α-Al₂O₃, alone and with a neighbouring defect", "Capture at the (0/-1) level of O_i in α-Al₂O₃, alone and with a neighbouring defect"], "method": "Every value is calculated by DFT, and not measured, in our plane-wave PAW DFT code. Each is under its method's name: the screened hybrid HSE06; DD-r²SCAN, which is r²SCAN with a share of 1/ε∞ = 0.322 of unscreened exact exchange; the middle-range hybrid HISS; or plain r²SCAN, whose gap is too narrow. The cell has 190 sites, on r²SCAN's lattice, with one mean-value k-point and smooth cutoffs centred on 510 eV (HSE06 and HISS) and 540 eV (DD-r²SCAN and r²SCAN). Each charge's start came from a search of many sites, shapes and spins in r²SCAN and HSE06, on an earlier build. HSE06 relaxed those starts. To find two states that a downhill path joins, one charge's structure is then given the other charge and relaxed. Each method relaxed both states at those spins, and followed each along the line through the minima, with closed shells kept unpolarised. Lower electronic states were searched for at both minima's structures, and not at the other points. The points take a looser SCF tolerance than the default, which moved a test's energy by under 0.2 meV. Where the carrier leaves its orbital on the defect, the difference of the two curves is extended as a straight line. Levels have Kumagai and Oba's correction (Phys. Rev. B 89, 195205), and count from that method's own band edges. The ions beyond the cell are added, as a second vibration that a point charge displaces, to the relaxation energies, Huang–Rhys factors, light, barriers and cross-sections. Cross-sections follow Alkauskas, Yan and Van de Walle (Phys. Rev. B 90, 075202), on each method's anharmonic curves. All take HSE06's electron–phonon coupling with the bands within 26 meV of the edge, uncorrected for the cell's charge, and a point charge's Sommerfeld factor at HSE06's harmonic mean mass. That analysis is by our own code. There is no spin–orbit coupling, dispersion term, vibrational entropy or narrowing of the gap by vibrations.", "lab_check": {"result": "This kind missed most of the marks that were set before it was compared with measurements. Only its levels passed. The figures are HSE06's, mostly for Si, Ge and GaN, and no gate oxide or silicon nitride was checked.", "levels": "Passed in HSE06 and DD-r²SCAN, and missed in the other two. 55 of 57 were found, and missed by 0.13 eV on average (10% of the gap), and by up to 0.67. DD-r²SCAN's missed by 0.13, HISS's by 0.18 and r²SCAN's by 0.28. Differences within a host missed by 0.14 eV, which is 90% of their mean size, though those over 0.2 eV had the right sign in 93% of pairs. The only three in oxides (Ga₂O₃ and ZnO) were all about 0.4 eV too shallow (34 to 71% of their depth). HSE06's gaps of GaN and AlN are 8% too narrow, and the other hybrids' 5 to 16% too wide. Oxides' gaps may be further off.", "relaxation_energies": "Missed. 20 were too large by 0.17 eV on average (53% of the measured mean), as an offset and not a factor, and the other hybrids' were larger still. In GaN about 0.07 eV of that comes from how the measured ones are defined. Changes within a host were good to 28%, and those over 0.1 eV had the right sign in 96% of pairs. Ten phonon energies were 37% too low, largely as they leave out the ions beyond the cell.", "light": "Missed. All 16 energies were too low, by 0.45 eV on average (17%; DD-r²SCAN's missed by 12% and HISS's by 11%) and by up to 1.3 in ZnO, though changes over 0.2 eV within a host all had the right sign. Ten widths in GaN were within 11% on average, but their order was unreliable.", "cross_sections": "Missed badly. 30 of 44 got a value. The 16 that release under three times their relaxation energy were off by a median factor of 10, and by up to 10⁵. The other 14 were off by a median factor of about 6,000, and by up to 10¹⁰ or more, nearly all too low, as were all 7 at attractive centres.", "barriers": "Missed. The cross-sections' own had a value for only 11, which missed by 0.02 eV on average, or as much as their size. Of the 16 classical barriers on the curves, 8 were under 0.1 eV, and the rest were 0.12 to 2.3 eV. So a high barrier or a small cross-section here doesn't show that the real capture is slow."}, "known_error": "A random sample, of 69 levels of 25 defects, was repeated in HSE06 in a cell about twice as large, at one k-point. In gaps over 2 eV the levels moved by 0.3% of the gap on average, the relaxation energies by 1.5% of their mean and the barriers by 5% of theirs. In narrower gaps those were 1.3%, 7% and 27%, the last mostly in a few cases. Cross-sections typically moved under twofold, but at worst by over 10⁵ (in Ge). By the later, fuller set of those repeats, about one in nine distances between the minima, and one in seven Huang–Rhys factors, moved by 10% or more. Searching 26 crossings in all coordinates changed their barriers by about 20% of their mean, and lowered 5 by over 0.1 eV. In a small cell, VASP's HSE06 repeated 172 sums of the two relaxation energies to 0.3% of their mean in the wider gaps, and to 0.5% in the narrower. In one more it ended in another electronic state, and was 55% higher. A barrier that rests on an extended curve is rough. Searching 61 defects again, with three times the random moves, found a lower state at 7 of their 183 stable charges (4%).", "definitions": "Q is the mass-weighted distance along the straight line from the higher charge's minimum (x = 0) to the lower's (x = 1). A charge's relaxation energy is its energy at the other's structure above its own minimum. Its phonon energy is from the cell's curvature along Q about that minimum, and its Huang–Rhys factor counts the phonons in its relaxation. A barrier on the curves is the least classical energy at which the two states meet, with the carrier at its band's edge. Tunnelling or a crossing off the line can make a real activation energy far lower, and a repulsive centre's field adds to it. Marcus's is (released − λ)²/4λ, for the mean relaxation energy λ, where the two are within twofold. A capture is inverted if it releases more than the final charge's relaxation energy. Light's energies are vertical ones, between the level and that band's edge. They're given where they lie in the gap and both charges keep the carrier on the defect, and don't show that it glows. A width is at half height, for a Gaussian. It takes one vibration along the line for all those in the cell, and so is narrower than they would give wherever soft and stiff ones both take part. A cross-section is for direct capture by many phonons alone, into one final structure, and is the coefficient over √(3kT/m), with the density-of-states mass. It leaves out capture through excited or hydrogen-like states, other vibrations, Auger capture and light, so a real one can be far larger. The carrier is taken to be in its band, though many oxides trap holes by themselves. A host's atom between the sites, with an empty site beside it, has sometimes just swung aside by about 1 Å, with its bonds whole. A small v is a vacancy.", "notes_with_values_in_HSE06_unless_they_name_another_method": ["Some of these results are doubtful; see the notes after them."], "band_gap_eV": {"HSE06": 8.11, "DD-r²SCAN": 10.15, "HISS": 9.45, "r²SCAN": 7.15}, "level_above_valence_band_eV": {"HSE06": 3.21, "DD-r²SCAN": 4.25, "HISS": 3.71, "r²SCAN": 2.51}, "distance_between_the_minima_u½Å": {"HSE06": 4.82, "DD-r²SCAN": 4.91, "HISS": 4.9, "r²SCAN": 4.74}, "longest_move_of_an_atom_Å": {"HSE06": 0.66, "DD-r²SCAN": 0.67, "HISS": 0.68, "r²SCAN": 0.64}, "part_of_each_relaxation_energy_from_ions_beyond_the_cell_eV": 0.39, "states": [{"charge": 0, "net_spin_μB": 1, "structure_in_HSE06": "One O lies between the sites, with 4 O at 1.87 to 2.42 Å, 3 Al at 1.89 to 2.40 Å and 1 Hf at 2.08 Å. One Hf lies on a 6-fold site of Al, with 7 O at 2.00 to 2.21 Å. Those two atoms are 2.08 Å apart. Of the host's other atoms, these have drawn apart: Al–O from 1.97 to 2.57 Å.", "relaxation_energy_eV": {"HSE06": 2.1, "DD-r²SCAN": 2.34, "HISS": 2.33, "r²SCAN": 1.82}, "phonon_energy_meV": {"HSE06": 35, "DD-r²SCAN": 36, "HISS": 36, "r²SCAN": 34}, "Huang_Rhys_factor": {"HSE06": 52.0, "DD-r²SCAN": 57.0, "HISS": 57.0, "r²SCAN": 45.0}}, {"charge": -1, "net_spin_μB": 0, "structure_in_HSE06": "One O lies between the sites, with 3 Al at 1.87 to 2.00 Å, 1 Hf at 1.98 Å and 4 O at 2.14 to 2.42 Å. One Hf lies on a 6-fold site of Al, with 7 O at 1.98 to 2.23 Å. Those two atoms are 1.98 Å apart. Of the host's other atoms, these have drawn apart: Al–O from 1.97 to 2.63 Å.", "relaxation_energy_eV": {"HSE06": 2.41, "DD-r²SCAN": 2.59, "HISS": 2.59, "r²SCAN": 2.28}, "phonon_energy_meV": {"HSE06": 38, "DD-r²SCAN": 39, "HISS": 39, "r²SCAN": 38}, "Huang_Rhys_factor": {"HSE06": 57.0, "DD-r²SCAN": 60.0, "HISS": 60.0, "r²SCAN": 54.0}}], "electron_capture": {"reaction": "Hf_Al–O_i(0) + e⁻ → Hf_Al–O_i(-1)", "centre": "neutral", "energy_released_eV": {"HSE06": 4.91, "DD-r²SCAN": 5.9, "HISS": 5.73, "r²SCAN": 4.64}, "barrier_on_the_curves_eV": {"DD-r²SCAN": "over 2.5", "HISS": "over 2.5"}, "Marcus's_barrier_eV": {"HSE06": 0.78, "DD-r²SCAN": 1.2, "HISS": 1.09, "r²SCAN": 0.82}, "emitted_light_eV": {"HSE06": 2.5, "DD-r²SCAN": 3.31, "HISS": 3.14, "r²SCAN": 2.37}, "its_width_at_0_K_eV": {"HSE06": 0.63, "DD-r²SCAN": 0.65, "HISS": 0.65, "r²SCAN": 0.62}, "absorbed_light_that_frees_the_carrier_eV": {"HSE06": 7.0, "DD-r²SCAN": 8.24, "HISS": 8.06, "r²SCAN": 6.46}, "direct_multiphonon_cross_section_at_300_K_cm²": {"HSE06": "under 1e-24", "DD-r²SCAN": "under 1e-24", "HISS": "under 1e-24", "r²SCAN": "under 1e-24"}, "in_HSE06": {"coupling_eV_per_u½Å": 0.017, "coupling_taken_at": "Hf_Al–O_i(0)", "Sommerfeld_factor_at_300_K": 1.0}}, "hole_capture": {"reaction": "Hf_Al–O_i(-1) + h⁺ → Hf_Al–O_i(0)", "centre": "attractive", "energy_released_eV": {"HSE06": 3.21, "DD-r²SCAN": 4.25, "HISS": 3.71, "r²SCAN": 2.51}, "barrier_rests_on_an_extended_curve_in": "HSE06, DD-r²SCAN, HISS and r²SCAN", "barrier_on_the_curves_eV": {"r²SCAN": "0.0 to 0.2, by where the extension begins"}, "Marcus's_barrier_eV": {"HSE06": 0.1, "DD-r²SCAN": 0.32, "HISS": 0.16, "r²SCAN": 0.03}, "emitted_light_eV": {"HSE06": 1.11, "DD-r²SCAN": 1.91, "HISS": 1.38, "r²SCAN": 0.69}, "absorbed_light_that_frees_the_carrier_eV": {"HSE06": 5.61, "DD-r²SCAN": 6.84, "HISS": 6.3, "r²SCAN": 4.79}, "doubts_on_the_cross_section": "An attractive centre often captures much faster through its hydrogen-like states.", "direct_multiphonon_cross_section_at_300_K_cm²": {"HSE06": 5.9e-16, "DD-r²SCAN": 1.2e-18, "HISS": 2.1e-16}, "its_range_among_the_hybrids_in_decades": 2.7, "in_HSE06": {"coupling_eV_per_u½Å": 0.0077, "coupling_taken_at": "Hf_Al–O_i(0)", "Sommerfeld_factor_at_300_K": 15.0, "coefficient_at_300_K_cm³_per_s": 4.7e-09, "cross_section_cm²": {"150 K": 7e-16, "450 K": 7.1e-16}, "its_activation_energy_near_300_K_eV": 0.01}}, "agreement_between_methods": {"the_level_lies": {"in the gap's lower half": "HSE06, DD-r²SCAN, HISS and r²SCAN"}, "the_lower_barrier_on_the_curves_is": {"the hole's": "HSE06, DD-r²SCAN and HISS"}, "the_electron's_capture_is": {"inverted": "HSE06, DD-r²SCAN, HISS and r²SCAN"}, "the_hole's_capture_is": {"inverted": "HSE06, DD-r²SCAN, HISS and r²SCAN"}, "range_of_λ_among_the_hybrids_as_percent_of_its_mean": 9}, "atoms_in_HSE06": {"orbital_that_takes_the_carrier": "By Löwdin's projections at x = 0.5 and one k-point, which can make like atoms differ, it has 42% on O2 (mostly p), 36% on O1 (mostly p) and 9% on O4 (mostly p), and 1% on the half of the atoms that is furthest from the defect.", "bonds_and_near_distances_that_change_most_Å_from_0_to_-1": ["Al4–O1 2.608 → 1.923", "Al4–O4 1.988 → 2.634", "O1–O2 1.87 → 2.20", "Al2–O2 2.575 → 2.319", "Al1–O11 2.024 → 2.211", "Al4–O12 2.012 → 2.153", "O9–Al5 1.909 → 1.771"], "columns": "atom | place at x = 0, in Å from the defect's middle | move to x = 1, in Å | moments at x = 0 and 1, in μB | Bader charges likewise", "nearest_atoms": ["Hf1 | 0.06 -0.42 0.95 | 0.08 0.01 0.06 | 0.03 0.00 | 2.71 2.69", "O1 | -0.06 0.42 -0.95 | 0.62 -0.15 0.15 | 0.37 0.00 | -1.28 -1.57", "O2 | -1.15 1.04 -2.34 | 0.17 0.03 0.20 | 0.49 0.00 | -1.26 -1.71", "Al1 | 0.08 -0.49 -2.60 | 0.04 0.07 0.13 | 0.01 0.00 | 2.60 2.59", "Al2 | 0.13 2.26 -0.48 | -0.01 -0.06 0.02 | 0.00 0.00 | 2.59 2.59", "O3 | 0.88 -2.11 0.28 | 0.01 -0.04 -0.01 | 0.00 0.00 | -1.60 -1.62", "O4 | 1.25 1.14 0.56 | -0.33 0.27 0.44 | 0.03 0.00 | -1.58 -1.56", "O5 | -1.87 -0.46 0.39 | 0.10 0.05 -0.08 | 0.00 0.00 | -1.61 -1.62", "O6 | -0.72 0.78 2.53 | -0.08 -0.05 0.09 | 0.00 0.00 | -1.64 -1.65", "O7 | 1.57 -0.48 2.55 | 0.01 0.01 0.04 | 0.00 0.00 | -1.65 -1.65", "O8 | -0.66 -1.81 2.51 | 0.00 -0.02 0.01 | 0.00 0.00 | -1.66 -1.66", "Al3 | -2.41 0.86 -1.01 | 0.02 0.02 -0.04 | 0.01 0.00 | 2.59 2.59", "Al4 | 2.51 0.88 -0.96 | -0.11 -0.12 -0.13 | 0.00 0.00 | 2.59 2.58", "O10 | 1.76 2.39 2.58 | 0.08 0.07 0.13 | 0.00 0.00 | -1.72 -1.72", "O11 | 0.80 -1.78 -3.99 | -0.01 -0.04 -0.06 | 0.00 0.00 | -1.72 -1.72", "O12 | 3.30 2.17 0.37 | -0.11 -0.03 0.00 | 0.00 0.00 | -1.72 -1.72", "Al5 | 2.46 -1.90 -3.18 | -0.01 -0.05 -0.11 | 0.00 0.00 | 2.59 2.59"]}, "curves_in_HSE06": {"columns": "x | Q in u½Å | the cell's energy in eV above its own minimum, of Hf_Al–O_i(0) | of Hf_Al–O_i(-1). Brackets mark a point that the curve leaves out, as one charge's electrons are changing their state there or before it, and a dash one that wasn't obtained.", "points": ["-0.69 | -3.31 | 2.647 | 6.469", "-0.54 | -2.58 | 1.441 | 4.947", "-0.38 | -1.82 | 0.637 | 3.765", "-0.22 | -1.08 | 0.200 | 2.910", "0.00 | 0.00 | 0.000 | 2.011", "0.17 | 0.80 | 0.083 | 1.502", "0.33 | 1.61 | 0.293 | 1.066", "0.50 | 2.41 | 0.586 | 0.677", "0.67 | 3.21 | 0.936 | 0.341", "0.83 | 4.02 | 1.335 | 0.097", "1.00 | 4.82 | (1.704) | 0.000", "1.21 | 5.81 | (2.077) | 0.197", "1.35 | 6.52 | (2.643) | 0.638", "1.50 | 7.23 | – | 1.442", "1.64 | 7.91 | – | 2.647"]}, "host_crystal": {"primitive_cell_Å": ["-4.7596 0.0000 0.0000", "2.3798 -4.1219 0.0000", "-2.3798 1.3740 4.3321"], "supercell_matrix": [[-2, -3, -1], [0, 2, -1], [3, 0, -1]], "nearest_image_Å": 12.7, "means_over_directions_in_r²SCAN": {"optical_permittivity": 3.1, "static_permittivity": 10.1, "mean_longitudinal_optical_phonon_meV": 108}, "masses_of_one_band_and_valley_in_HSE06": {"electron": {"density_of_states": 0.38, "harmonic_mean": 0.38}, "hole": {"density_of_states": 2.1, "harmonic_mean": 0.9}}}, "notes_on_the_results": {"notes_with_values_in_HSE06_unless_they_name_another_method": ["Hf_Al–O_i(0) is never the lowest charge (a negative U), by at least 0.22 eV: +1 and -1 are equal at 3.43 eV from the valence band's edge.", "When the lowest Hf_Al–O_i(-1) was given a hole, it relaxed to a state 0.16 eV above the lowest Hf_Al–O_i(0).", "In HSE06, DD-r²SCAN, HISS and r²SCAN the carrier changes its orbital on the defect between the minima. The curves keep to one orbital, so barriers beyond that change are less sure.", "In HSE06, DD-r²SCAN, HISS and r²SCAN an atom moves by over 0.6 Å, so one straight vibration describes the change only roughly.", "In DD-r²SCAN and HISS the bound on the electron's barrier holds only on this straight line. Two parabolas with the mean relaxation energy would cross at under half that height, so a bent path may be far lower.", "In r²SCAN the range of the hole's barrier includes an extension from a point at which two orbitals seem to mix, which tends to be too high."]}, "run_times": ["HSE06 relaxation and search for lower electronic states in our DFT code, 4 runs (191 atoms): 19 to 29 s each on one H100.", "HSE06 in our DFT code: both charges' relaxations, the points of both curves, and the searches for lower electronic states (191 atoms): 165 s on one H100.", "HSE06 relaxation of the perfect supercell, and band edges in the primitive cell, in our DFT code (190 atoms): 22 s on one H200.", "HSE06 electron–phonon couplings with the band edges in our DFT code (191 atoms): 136 s on one H100.", "DD-r²SCAN in our DFT code: both charges' relaxations, the points of both curves, and the searches for lower electronic states (191 atoms): 243 s on one H100.", "DD-r²SCAN relaxation of the perfect supercell, and band edges in the primitive cell, in our DFT code (190 atoms): 14 s on one H200.", "HISS in our DFT code: both charges' relaxations, the points of both curves, and the searches for lower electronic states (191 atoms): 294 s on one H100.", "HISS relaxation of the perfect supercell, and band edges in the primitive cell, in our DFT code (190 atoms): 28 s on one H200.", "r²SCAN in our DFT code: both charges' relaxations, the points of both curves, and the searches for lower electronic states (191 atoms): 677 s on 32 vCPUs (Intel Xeon 6975P-C).", "r²SCAN relaxation of the perfect supercell, and band edges in the primitive cell, in our DFT code (190 atoms): 12 s on 32 vCPUs (AMD EPYC)."]}